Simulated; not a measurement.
{"formula": "C18H10Cl2CuN4", "space_group": "P-1", "property": "orbital make-up of the electronic states", "method": {"name": "r²SCAN+rVV10, with Löwdin's projections of the states", "program": "our DFT code", "known_error": "In our tests on 61 crystals, our DFT code and VASP agreed within 0.05 eV on a centre and 1 point on a share nine times in ten, but another choice of orbitals often changes a share by 10 to 60% of itself, and typically moves a centre by 0.1 eV, or by 0.3 for an early metal's d and 0.7 for a metal's p."}, "notes": ["Our DFT code projects the states on free atoms' orbitals, made orthogonal by Löwdin's method, and our own script averages over energy, so counts and shares are approximate.", "A shell's centre is the mean energy of the middle 80% of its filled states, over all its element's atoms, and its marks are the means around their 10% and 90% points. Its count includes its share of the bonds, so a formally empty shell has one too.", "What a shell has below the lowest energy that is counted, as in the 2s bands of N, O and F, is left out, so its count can be short.", "Energies are from the valence-band top, and states are counted down to −12 eV. A shell may have gaps between its marks, so its centre is a mean and needn't be a level. Weight in a distant band can pull a mark far out, and the centre too.", "The shares of the highest filled and the lowest empty state are means over any states that are degenerate with them. Those within 0.3 eV can differ, since a flatter band nearby can outweigh that state.", "The rest of the states lies in shells that aren't named, such as most elements' outer s, or in no orbital, as between the atoms. Most metals' empty p shells aren't projected on, so their neighbours' counts and shares take in part of that weight.", "The remaining notes are on the crystal's structure and ground state.", "r²SCAN binds monovalent Cu in halides too weakly against divalent Cu and the metal, by 0.3 to 0.5 eV for each Cu atom in our tests against measurement. So it makes the real CuCl, CuBr and CuI unstable, and halides with less Cu too stable.", "Without a U, the gap in r²SCAN+rVV10 of a compound with moments on an open d shell can be several times too narrow.", "r²SCAN+rVV10 can choose the wrong magnetic order, or give one to a crystal that really has none."], "values": {"filled_shells": {"Cu 3d": {"electrons_per_atom": 9.3, "centre_eV": -2.17, "lower_mark_eV": -3.9, "upper_mark_eV": -0.6}, "C 2p": {"electrons_per_atom": 2.6, "centre_eV": -5.3, "lower_mark_eV": -9.5, "upper_mark_eV": -1.5}, "N 2p": {"electrons_per_atom": 3.4, "centre_eV": -4.44, "lower_mark_eV": -8.9, "upper_mark_eV": -1.2}, "H 1s": {"electrons_per_atom": 0.7, "centre_eV": -6.01, "lower_mark_eV": -9.7, "upper_mark_eV": -3.6}, "Cl 3p": {"electrons_per_atom": 5.6, "centre_eV": -1.7, "lower_mark_eV": -3.5, "upper_mark_eV": -0.5}}, "shares_within_0.3_eV_of_the_valence_band_top_percent": {"Cl 3p": 45, "Cu 3d": 28, "N 2p": 15, "C 2p": 4, "H 1s": 1, "the rest": 7}, "shares_within_0.3_eV_of_the_conduction_band_bottom_percent": {"Cu 3d": 53, "Cl 3p": 24, "N 2p": 12, "C 2p": 3, "H 1s": 1, "the rest": 7}, "shares_of_the_highest_filled_state_percent": {"Cl 3p": 45, "Cu 3d": 27, "N 2p": 16, "C 2p": 4, "H 1s": 1, "the rest": 7}, "shares_of_the_lowest_empty_state_percent": {"Cu 3d": 53, "Cl 3p": 24, "N 2p": 12, "C 2p": 3, "H 1s": 1, "the rest": 7}}, "structure": {"cell": {"a": 7.025, "b": 7.803, "c": 14.499, "alpha": 99.94, "beta": 100.62, "gamma": 98.34}, "sites": [["Cu", "2i", 0.2397, 0.4488, 0.4833], ["C", "2i", 0.01, 0.6043, 0.7005], ["C", "2i", 0.063, 0.399, 0.8439], ["C", "2i", 0.0647, 0.6789, 0.2489], ["C", "2i", 0.0763, 0.8541, 0.6388], ["C", "2i", 0.0915, 0.5756, 0.3182], ["C", "2i", 0.1344, 0.6832, 0.7894], ["C", "2i", 0.1574, 0.5812, 0.8644], ["C", "2i", 0.1663, 0.8539, 0.2724], ["C", "2i", 0.2058, 0.9415, 0.7247], ["C", "2i", 0.2028, 0.3746, 0.9948], ["C", "2i", 0.233, 0.8574, 0.8011], ["C", "2i", 0.2352, 0.2728, 0.066], ["C", "2i", 0.2833, 0.9174, 0.3626], ["C", "2i", 0.2921, 0.5586, 0.0163], ["C", "2i", 0.3014, 0.805, 0.4277], ["C", "2i", 0.3491, 0.3505, 0.1548], ["C", "2i", 0.4089, 0.6341, 0.1089], ["C", "2i", 0.4365, 0.5323, 0.1766], ["N", "2i", 0.0215, 0.3096, 0.3724], ["N", "2i", 0.0873, 0.2986, 0.9085], ["N", "2i", 0.2099, 0.6376, 0.4057], ["N", "2i", 0.2672, 0.6589, 0.9499], ["H", "2i", 0.0487, 0.9177, 0.5782], ["H", "2i", 0.1496, 0.9358, 0.2193], ["H", "2i", 0.1665, 0.134, 0.0481], ["H", "2i", 0.2801, 0.0752, 0.7289], ["H", "2i", 0.3291, 0.9211, 0.8696], ["H", "2i", 0.3603, 0.0533, 0.3839], ["H", "2i", 0.3748, 0.2746, 0.2103], ["H", "2i", 0.3918, 0.8494, 0.4991], ["H", "2i", 0.4735, 0.7735, 0.1235], ["H", "2i", 0.4757, 0.4111, 0.7517], ["Cl", "2i", 0.2288, 0.2333, 0.5671], ["Cl", "2i", 0.4659, 0.6336, 0.606]], "relaxed_in": "r²SCAN+rVV10", "starting_structure": "a measured one from the Crystallography Open Database"}, "ground_state": {"method": "r²SCAN+rVV10", "program": "our DFT code", "energy_above_hull_meV_per_atom": 233, "magnetic_order": "antiferromagnetic"}, "run_times": {"this_property": ["Our DFT code, r²SCAN+rVV10 single point with density of states (70 atoms, 48 k-points, 256-point k-mesh for the density of states, spin-polarised): 14 min on 16 vCPUs (AMD EPYC)."]}}